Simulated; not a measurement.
{"formula": "K3VO(CO3)(O2)2", "space_group": "Cm", "property": "Seebeck coefficient against doping and temperature", "of": {"carriers": "electrons"}, "method": {"name": "Boltzmann equation at a constant relaxation time, on r²SCAN's bands with spin–orbit coupling", "program": "The DFT code and BoltzTraP2 26.3.1", "known_error": "In our only tests with gaps over 1 eV in r²SCAN, on three oxides and TiCoSb, whose gaps reach 2.2 eV, it fell short of all 14 measured coefficients, typically by a third."}, "notes": ["BoltzTraP2 interpolated the bands from 64 k-points that symmetry leaves distinct, and misses further points near the edges by about 1 meV.", "Each mass is that of one parabolic band with as many electrons and the same conductivity or Seebeck coefficient.", "The values without an axis are for grains of all orientations side by side. In so low a symmetry the axes are the conductivity's principal ones, which are found anew at each doping and temperature.", "While one sign of carrier conducts, the coefficient depends on how the relaxation time changes with energy, and not on its length. The second set of values has scattering in proportion to the density of states, which in doped crystals missed measurements by more, nearly always falling short, and sometimes had the wrong sign.", "The highest power factor is sought among the dopings of 10¹⁷ to 10²¹ per cm³ that give the coefficient the carriers' own sign, and leave the Fermi level within 0.5 eV of the gap.", "Doping only moves the Fermi level in the static crystal's bands, which is crude at 10²¹ per cm³. Phonon drag and polarons are left out, and whether the crystal can be so doped or so heated isn't calculated.", "The remaining notes are on the crystal's structure and ground state.", "In a chromate or an alkali metal's vanadate, the gap in r²SCAN can be too wide, as four were by 15 to 23% in our tests."], "caution": "Some of these results are doubtful; see the notes after them.", "values": {"net_doping_per_cm3": [1e+18, 1e+19, 1e+20, 1e+21], "seebeck_coefficient_microvolt_per_K": {"300 K": [-750, -552, -353, -155], "600 K": [-780, -582, -382, -178], "900 K": [-791, -593, -394, -189]}, "seebeck_coefficient_with_scattering_by_density_of_states_microvolt_per_K": {"300 K": [-698, -500, -303, -112], "600 K": [-754, -556, -357, -155], "900 K": [-774, -576, -377, -173]}, "seebeck_coefficient_by_axis_microvolt_per_K": {"best conducting": {"300 K": [-752, -553, -355, -156], "600 K": [-781, -582, -383, -179], "900 K": [-793, -595, -396, -191]}, "second": {"300 K": [-746, -548, -350, -153], "600 K": [-779, -580, -381, -177], "900 K": [-789, -590, -391, -186]}, "third": {"300 K": [-751, -553, -355, -157], "600 K": [-780, -582, -383, -179], "900 K": [-791, -592, -393, -189]}}, "conductivity_over_relaxation_time_1e18_per_ohm_m_s": {"300 K": [0.0018, 0.018, 0.18, 1.5], "600 K": [0.00095, 0.0095, 0.094, 0.83], "900 K": [0.00062, 0.0062, 0.062, 0.55]}, "conductivity_over_relaxation_time_by_axis_1e18_per_ohm_m_s": {"best conducting": {"300 K": [0.0027, 0.026, 0.26, 2.3], "600 K": [0.0014, 0.014, 0.14, 1.2], "900 K": [0.00092, 0.0092, 0.091, 0.82]}, "second": {"300 K": [0.0018, 0.018, 0.17, 1.5], "600 K": [0.0009, 0.009, 0.089, 0.79], "900 K": [0.00059, 0.0059, 0.058, 0.52]}, "third": {"300 K": [0.001, 0.01, 0.1, 0.89], "600 K": [0.00055, 0.0055, 0.054, 0.48], "900 K": [0.00036, 0.0036, 0.036, 0.32]}}, "fermi_level_above_the_conduction_band_bottom_eV": {"300 K": [-0.18, -0.12, -0.06, 0.01], "600 K": [-0.41, -0.29, -0.17, -0.04], "900 K": [-0.64, -0.46, -0.28, -0.1]}, "conductivity_mass_in_electron_masses": {"300 K": [16, 16, 16, 18], "600 K": [30, 30, 30, 34], "900 K": [45, 45, 46, 51]}, "seebeck_mass_in_electron_masses": {"300 K": [7.3, 7.3, 7.2, 6.4], "600 K": [4.6, 4.6, 4.5, 4.0], "900 K": [3.3, 3.3, 3.3, 2.9]}, "highest_power_factor_over_relaxation_time_1e10_W_per_m_K2_s": {"300 K": 3.9, "600 K": 2.7, "900 K": 2.0}, "doping_at_that_power_factor_per_cm3": {"300 K": 7e+20, "600 K": 8e+20, "900 K": 9e+20}, "seebeck_coefficient_at_that_power_factor_microvolt_per_K": {"300 K": -192, "600 K": -203, "900 K": -204}, "gap_of_these_bands_eV": 2.7}, "structure": {"cell": {"a": 8.876, "b": 9.232, "c": 5.583, "beta": 122.79}, "sites": [["K", "2a", 0, 0, 0], ["K", "4b", 0.0341, 0.2831, 0.5446], ["V", "2a", 0.4019, 0, 0.9065], ["C", "2a", 0.7416, 0, 0.2595], ["O", "2a", 0.2971, 0, 0.5618], ["O", "2a", 0.6432, 0, 0.3637], ["O", "2a", 0.6518, 0, 0.9786], ["O", "2a", 0.9099, 0, 0.4076], ["O", "4b", 0.2888, 0.1395, -0.0028], ["O", "4b", 0.4258, 0.2073, 0.9705]], "relaxed_in": "r²SCAN", "starting_structure": "a measured one from the Crystallography Open Database"}, "ground_state": {"method": "r²SCAN", "program": "dft", "energy_above_hull_meV_per_atom": 56, "magnetic_order": "none"}, "notes_on_the_results": {"notes": ["The electrons are so heavy that they may hop rather than move in bands, which the calculation assumes.", "The bands have a gap of 2.70 eV, against a gap of 2.70 eV without spin–orbit coupling.", "Within 0.3 eV of their bottom, the conduction bands have minima at the zone-boundary point k = (1, 0, −0.5) (one valley). Here k is in the reciprocal axes of the conventional cell. Valleys with a barrier of under 15 meV between them count as one."]}, "run_times": {"this_property": ["r²SCAN+SOC single point with band energies, 2 runs (13 atoms, 48 k-points): 15 s (bands at 40 k-points) and 20 s (bands at 64 k-points) on 16 vCPUs (AMD EPYC).", "BoltzTraP2, band interpolation and Boltzmann transport (13 atoms, 10 bands, 64 irreducible k-points): 5 s on 4 vCPUs (Intel Xeon).", "BoltzTraP2, band interpolation and search for valleys (13 atoms, 10 bands, 64 irreducible k-points): 2 s on 4 vCPUs (Intel Xeon).", "Together these used 9.8 vCPU-minutes."]}}